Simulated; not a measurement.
{"formula": "KGdP2O7·2H2O", "space_group": "P2_1/c", "property": "a calculation that gave no result", "of": {"calculation": "Bader's analysis"}, "method": {"name": "Bader's analysis, for the crystal as relaxed in r²SCAN", "program": "dft"}, "notes": ["The remaining notes are on the crystal's structure and ground state.", "The gap in r²SCAN is typically 20 to 30% too narrow, by our tests.", "r²SCAN can choose the wrong magnetic order, or give one to a crystal that really has none."], "caution": "The crystal's structure or ground state is in some doubt; see the notes after the results.", "structure": {"cell": {"a": 7.76, "b": 10.511, "c": 10.23, "beta": 93}, "sites": [["K", "4e", 0.2485, 0.2213, 0.3485], ["Gd", "4e", 0.2482, 0.6187, 0.1685], ["H", "4e", 0.0366, 0.1918, 0.0422], ["H", "4e", 0.0778, 0.0776, 0.1321], ["H", "4e", 0.2089, 0.4923, 0.456], ["H", "4e", 0.3436, 0.605, 0.4576], ["P", "4e", 0.1082, 0.6044, 0.8331], ["P", "4e", 0.4686, 0.654, 0.8765], ["O", "4e", -0.011, 0.5142, 0.2121], ["O", "4e", 0.0854, 0.7121, 0.735], ["O", "4e", 0.075, 0.646, 0.9719], ["O", "4e", 0.1223, 0.1251, 0.0589], ["O", "4e", 0.2741, 0.5495, 0.4009], ["O", "4e", 0.3091, 0.5587, 0.8339], ["O", "4e", 0.3691, 0.076, 0.635], ["O", "4e", 0.4394, 0.6955, 0.016], ["O", "4e", 0.4586, 0.7354, 0.2816]], "relaxed_in": "r²SCAN", "starting_structure": "a calculated one from the Materials Project"}, "ground_state": {"method": "r²SCAN", "program": "dft", "energy_above_hull_meV_per_atom": 21, "magnetic_order": "ferromagnetic", "kind_of_order_is_decided_in_this_method": false}, "notes_on_the_results": {"notes": ["The DFT code has no result, since this run didn't finish.", "The remaining notes are on the crystal's structure and ground state.", "Learned potentials relaxed some other structures of this formula and put them higher, and DFT didn't calculate them, so one may still be lower.", "The magnetic order is undecided, since the lowest states are too close to rank with confidence."]}, "run_times": {"this_calculation": ["r²SCAN single point with Bader charges, stopped by an error, 2 runs (68 atoms, 54 k-points, spin-polarised): 4.8 to 5.4 min each on 16 vCPUs (AMD EPYC).", "r²SCAN single point with Bader charges, stopped by an error (68 atoms, 54 k-points, spin-polarised): 8.6 min on 32 vCPUs (Intel Xeon).", "Together these used 7.3 vCPU-hours."]}}